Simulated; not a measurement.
{"formula": "Tl4Mn3Cl10", "space_group": "I4/mmm", "property": "relaxed structure and formation energy", "method": {"name": "r²SCAN+U+rVV10 (U = 1.7 eV on Mn)", "program": "our DFT code", "known_error": "On oxides and halides with a U in our tests, it missed measured formation enthalpies by 0.03 eV per atom and volumes by 2% on average. Its competing phases and elements may have used any of our builds. Put on one zero, their energies agreed within 0.13 meV per atom in nine of ten, but about one magnetic run in fifty ended in another state."}, "notes": ["A learned potential took the relaxation's first steps, and DFT finished it. No distortion of lower symmetry was looked for, except any that an order of spins or orbitals brings, so the crystal may be unstable against one.", "The values with spin–orbit coupling rest on a further run, with no atom moved and the spins started along c. All the others leave it out. In our tests on six compounds, our DFT code and VASP differed by 0.01 eV per atom on average in the coupling's effect on the formation energy.", "The hull is built from a list of measured and predicted phases of these elements, in the same method. Most of those were relaxed by a learned potential and then loosely by DFT, which in a few left the potential's cell as it was.", "The energies of the metals with a U, and of O₂, F₂ and Cl₂, each have a shift that is fitted to measured formation enthalpies.", "A label such as Tl1 counts that element's sites, in the structure's order.", "The formation energy is relative to hcp Tl, Mn's fitted energy and Cl₂'s fitted energy.", "Our list of phases has no other structure of this formula, so none was compared.", "Its gap is called direct or indirect in the zone of the magnetic cell, which is twice as large as the crystal's primitive cell and folds its bands.", "In our tests on five chlorides and bromides, the gap in r²SCAN with a U was up to 1.5 eV too narrow.", "With spin–orbit coupling a gap in r²SCAN+U+rVV10 is usually too narrow, so it needn't be nearer the real one than the gap without.", "r²SCAN+U+rVV10 can choose the wrong magnetic order, or give one to a crystal that really has none."], "caution": "Some of these results are doubtful; see the notes after them.", "structure": {"cell": {"a": 4.984, "c": 35.56}, "sites": [["Tl", "4e", 0, 0, 0.2993], ["Tl", "4e", 0, 0, 0.4316], ["Mn", "2a", 0, 0, 0], ["Mn", "4e", 0, 0, 0.142], ["Cl", "4c", 0, 0.5, 0], ["Cl", "4e", 0, 0, 0.0702], ["Cl", "4e", 0, 0, 0.2114], ["Cl", "8g", 0, 0.5, 0.1384]], "relaxed_in": "r²SCAN+U+rVV10 (U = 1.7 eV on Mn)", "before_relaxation": {"source": "a calculated one from the Alexandria database", "space_group": "I4/mmm", "cell": {"a": 5.064, "c": 36.104}, "sites": [["Tl", "4e", 0, 0, 0.2995], ["Tl", "4e", 0, 0, 0.4322], ["Mn", "2a", 0, 0, 0], ["Mn", "4e", 0, 0, 0.1421], ["Cl", "4c", 0, 0.5, 0], ["Cl", "4e", 0, 0, 0.0699], ["Cl", "4e", 0, 0, 0.21], ["Cl", "8g", 0, 0.5, 0.1387]]}}, "values": {"formation_energy_eV_per_atom": -1.427, "energy_above_hull_meV_per_atom": 16, "band_gap_eV": 3.98, "gap_is_direct": false, "least_direct_gap_eV": 4.07, "density_g_per_cm3": 5.03, "volume_Å3_per_atom": 25.98, "magnetic_order": "antiferromagnetic", "kind_of_order_is_decided_in_this_method": true, "net_moment_μB_per_formula_unit": 0.0, "formation_energy_with_spin_orbit_eV_per_atom": -1.381, "band_gap_with_spin_orbit_eV": 3.67, "dimensions_of_bonding": 3, "is_polar": false, "nearest_neighbours_Å": {"Mn–Cl": 2.47, "Tl–Cl": 3.12}, "neighbours": {"Tl1": "9 Cl (1 at 3.12, 4 at 3.33 and 4 at 3.54 Å)", "Tl2": "12 Cl (4 at 3.48 and 8 at 3.52 Å) [TlCl₁₂ cuboctahedron]", "Mn1 and Mn2": "6 Cl at 2.47 to 2.55 Å [MnCl₆ octahedron]", "Cl1, Cl2 and Cl4": "2 Mn at 2.49 to 2.55 Å (174 to 180° apart) and 4 Tl at 3.33 to 3.52 Å", "Cl3": "1 Mn at 2.47 Å and 5 Tl (1 at 3.12 and 4 at 3.54 Å)"}, "lowest_mixture_of_other_formulas": [{"formula": "TlMnCl3", "space_group": "Pnma", "share_of_atoms": 0.882, "formation_energy_eV_per_atom": -1.48, "structure_is_from": "the Materials Project"}, {"formula": "TlCl", "space_group": "Pm-3m", "share_of_atoms": 0.118, "formation_energy_eV_per_atom": -1.158, "structure_is_from": "the Materials Project"}], "energy_above_that_mixture_meV_per_atom": 16}, "notes_on_the_results": {"notes": ["Through its 9 Cl, Tl1 shares faces with 5 Tl and 4 Mn, edges with 4 Tl, and corners with 8 Tl and 1 Mn. Through its 12 Cl, Tl2 shares faces with 6 Tl and 8 Mn, and corners with 12 Tl. Through its 6 Cl, Mn1 shares faces with 8 Tl, and corners with 6 Mn (Mn–Cl–Mn 180°). Through its 6 Cl, Mn2 shares faces with 8 Tl, and corners with 1 Tl and 5 Mn (Mn–Cl–Mn 174 to 180°).", "The relaxed crystal is itself among the listed phases, one from Alexandria.", "Occupations of the d shells' natural orbitals, out of 1 for each spin, with U = 1.7 eV on Mn: Mn1, majority 1.00 × 3, 0.99 × 2 and minority 0.10 × 2, 0.03 × 3; Mn2, majority 1.00 × 3, 0.99 × 2 and minority 0.10 × 2, 0.03 × 3.", "Its band edges weren't searched for again with spin–orbit coupling, so its gap with that may be too wide."]}, "run_times": {"relaxation_and_ground_state": ["The learned potential PET-OMat, first guess at the structure, which DFT may not use (17 atoms): 7 s on 4 vCPUs (AMD EPYC).", "Our DFT code, r²SCAN+U+rVV10 single point, 5 runs (17 atoms, spin-polarised): from 12 s to 19 s (both of those: 25 k-points, light settings) on 4 vCPUs (Intel Xeon), summing to 75 s.", "Our DFT code, r²SCAN+U+rVV10 single point, 7 runs (spin-polarised, light settings): from 4 s (17 atoms, 4×4×4 k-mesh) to 9 s (34 atoms, 16 k-points) on 16 vCPUs, summing to 47 s.", "Our DFT code, r²SCAN+U+rVV10 relaxation, 3 runs (spin-polarised): from 8 s (17 atoms, 128 k-points, 2 steps) to 26 s (34 atoms, 60 k-points, 4 steps) on 16 vCPUs, summing to 49 s.", "Our DFT code, r²SCAN+U+rVV10 single point with band energies, 4 runs (34 atoms, spin-polarised): from 25 s (9 k-points, bands at 8 k-points) to 89 s (60 k-points, bands at 19 k-points) on 16 vCPUs (Intel Xeon), summing to 3.2 min.", "Our DFT code, r²SCAN+U+rVV10+SOC single point with band energies (34 atoms, 9 k-points, bands at 8 k-points): 49 s on 16 vCPUs (Intel Xeon).", "Together these used 96 vCPU-minutes."]}}